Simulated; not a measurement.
{"material": "amorphous SiO₂/largely crystalline HfO₂ with an oxide layer of 75% Nb and 25% Mo", "family": "dipole layers between amorphous silica and largely crystalline hafnia", "design": {"dopant": "Mo", "codopant": "Nb", "share": 75}, "added_cations_1e14_per_cm2": {"Mo": 1.81, "Nb": 5.44}, "method": "Learned potentials made this structure. NEP89 quenched the two films, and PET-MAD relaxed them, and then, with every mass set to 25 u, melted the middle of the stack at 5000 K, held it at 3200 K for 4.5 ps, cooled it to 1400 K in 9 ps and then to 100 K, and relaxed it. r²SCAN at 500 eV (PAW, Γ point, dipole correction) then relaxed it for up to 12 steps, towards 0.12 eV/Å. Atoms tagged 0 stayed where the potentials put them, and those tagged 2 moved as one body. The undoped stacks' and crystalline oxides' values were calculated beforehand in the DFT code, with the same PAW files. A threshold shift is the vacuum step of a blank, which is the same stack with a layer of HfO₂, less this stack's.", "check_against_measurements": "This method missed its check: for six elements, differences between mean shifts were 0.32 V off, where 0.25 was allowed and predicting no change gives 0.44. That supports a large change's direction, and not its size. The other quantities are unchecked. No measured shift was compared for Mo. No measured shift was compared for Nb.", "limits": "There is no silicon channel, gate metal or fixed charge, and the layer was put at the interface by hand. The potentials have no explicit long-range electrostatics. PET-MAD's energies favour large dipoles more than r²SCAN's do, so it probably exaggerates differences between layers. The slab's free faces can set its gap. The melt's height is fixed by an assumed volume for each oxide, which the added thickness mostly repeats.", "note": "This is one small glass. Its step scatters from glass to glass by 0.6 to 1.2 V, depending on the layer, so only the mean of many is a prediction. A state's shares are as the DFT code divides it among the atoms, and another division would give other shares.", "zero_of_the_shifts": "The blank only adds HfO₂ to HfO₂, which should shift nothing, yet its vacuum step lies 0.26 ± 0.05 V from that of the stack with no layer, for an unknown cause. So the zero of these shifts is unsure by about that much, and those from the blank were mostly more negative than the measured ones. This layer's mean shift is negative from the blank and positive from the stack with no layer, so the calculation doesn't show which way it moves a threshold.", "threshold_shift_of_all_cells_V": {"mean": -0.178, "standard_error": 0.065, "cells": 124, "mean_from_the_stack_with_no_layer": 0.084}, "r2SCAN": {"vacuum_step_hafnia_less_silica_eV": -1.702, "slab_gap_eV": 2.706, "highest_filled_state_shares": {"O": 0.95, "Si": 0.0, "Hf": 0.03, "Nb": 0.01, "Mo": 0.0}, "lowest_empty_state_shares": {"O": 0.34, "Si": 0.0, "Hf": 0.02, "Nb": 0.12, "Mo": 0.51}, "threshold_shift_V": 0.0, "largest_force_left_eV_per_angstrom": 0.423, "dopants": {"Mo": {"effective_coordination_number": 4.09, "oxygen_bond_angstrom": 1.8, "share_of_its_oxygens_on_Si": 0.22, "share_of_its_oxygens_on_Hf": 0.22}, "Nb": {"effective_coordination_number": 5.02, "oxygen_bond_angstrom": 1.942, "share_of_its_oxygens_on_Si": 0.07, "share_of_its_oxygens_on_Hf": 0.72}}, "Si_O_Si_bridges": 45, "oxygens_on_one_Si": 6, "O_O_bonds": 0}, "structure_from_the_learned_potentials": {"cell_angstrom": [10.5, 10.5, 30.0], "elements": "O O O O O Si Si Si Si O Si Si O O O O O O O O Si Si O O Si Si O O O O Si O O Si Si O O Si O O Si Si Si Si O Si O O O O O O Si Si O O O Si O O O O O Si O O O O O Si O O Hf O Hf Hf Hf Hf O O O O O O O O O O O Hf O O O O O O O O O O O O O O Hf Hf Hf O O O O O Hf Hf Hf O O O O O Hf Hf Hf Hf Hf Hf O Hf O Hf Hf O O O O O Hf Hf O O Hf O O O O Nb O O O Mo O O O O Nb O O O O O O O O Mo O Nb Nb O Nb O O O Nb", "tags": "01101001111001001110010101100011110000111111101110000111000000000011100122111121112121122122212112121221121221212121121212212222112211112122211211111111111111111111111111111", "positions_angstrom": [[1.5, 6.109, 8.627], [0.19, 1.604, 11.746], [9.335, 9.728, 11.797], [9.453, 1.032, 5.3], [0.278, 7.46, 12.418], [4.208, 8.184, 6.305], [9.647, 2.476, 6.095], [0.565, 6.01, 13.173], [0.058, 8.722, 11.42], [4.215, 9.538, 11.097], [7.185, 4.275, 9.577], [3.072, 6.487, 8.494], [7.533, 4.379, 7.996], [10.313, 4.927, 12.24], [8.498, 3.562, 5.682], [2.8, 2.696, 7.619], [2.103, 1.445, 9.845], [0.677, 3.63, 10.213], [5.367, 7.249, 11.88], [9.347, 2.106, 7.658], [7.524, 4.675, 6.41], [9.978, 4.61, 10.702], [7.769, 8.031, 7.739], [2.638, 2.828, 11.941], [6.704, 9.218, 7.769], [0.174, 6.961, 8.963], [10.345, 5.97, 14.61], [3.265, 4.152, 5.535], [8.193, 6.123, 6.026], [9.105, 8.671, 5.499], [1.416, 2.386, 10.974], [5.313, 2.253, 12.181], [9.215, 0.7, 9.771], [6.546, 1.881, 11.212], [9.963, 10.041, 5.812], [0.976, 9.902, 5.292], [5.645, 8.907, 6.584], [2.952, 1.328, 8.484], [6.311, 0.418, 10.621], [6.251, 3.765, 16.869], [4.984, 6.021, 10.865], [4.6, 8.582, 12.395], [9.298, 0.828, 11.371], [4.123, 3.339, 12.435], [9.798, 5.967, 9.847], [2.338, 2.895, 6.063], [8.018, 1.671, 11.92], [3.749, 6.586, 9.964], [6.305, 5.577, 10.013], [3.351, 7.867, 7.658], [0.69, 3.065, 5.93], [9.98, 10.101, 7.434], [4.397, 5.188, 6.173], [5.087, 10.207, 9.887], [5.791, 9.004, 9.085], [4.476, 4.706, 11.637], [5.934, 4.643, 5.97], [2.359, 10.478, 5.907], [3.961, 5.355, 7.741], [3.424, 9.337, 5.485], [2.252, 0.192, 7.539], [2.692, 1.472, 5.312], [4.458, 0.77, 8.747], [8.807, 7.499, 6.632], [10.143, 7.243, 7.495], [4.354, 6.725, 5.558], [0.249, 8.315, 9.867], [8.502, 4.022, 10.5], [6.414, 2.901, 9.944], [9.003, 0.622, 8.215], [7.481, 0.161, 7.786], [3.146, 8.052, 13.033], [3.888, 5.038, 24.279], [5.038, 3.287, 24.704], [2.803, 8.517, 20.504], [3.13, 4.923, 15.035], [0.177, 6.896, 19.2], [3.273, 7.217, 17.181], [10.288, 3.297, 24.708], [1.444, 10.247, 20.656], [8.378, 1.642, 16.524], [1.576, 3.318, 21.104], [2.596, 3.295, 24.655], [4.621, 1.459, 19.04], [5.359, 5.038, 22.89], [9.118, 6.724, 20.482], [1.452, 6.907, 21.037], [5.358, 8.54, 22.888], [10.285, 10.296, 24.703], [8.197, 8.649, 20.563], [7.843, 10.294, 24.653], [7.885, 8.544, 22.696], [5.359, 1.542, 22.885], [0.923, 0.345, 17.517], [2.594, 10.292, 24.65], [3.29, 1.068, 16.16], [3.471, 3.402, 17.387], [2.638, 1.547, 22.695], [8.18, 9.347, 15.951], [2.636, 8.546, 22.691], [9.212, 10.348, 20.852], [5.035, 10.29, 24.7], [5.033, 6.788, 24.703], [0.313, 3.318, 17.424], [5.162, 3.417, 18.614], [1.224, 10.297, 23.177], [3.125, 1.658, 20.54], [7.887, 5.043, 22.698], [10.284, 6.793, 24.704], [1.779, 8.088, 18.739], [7.842, 6.797, 24.654], [7.43, 0.02, 18.465], [6.477, 3.291, 23.178], [8.019, 1.569, 20.539], [1.227, 3.297, 23.18], [4.05, 6.842, 21.019], [4.262, 8.318, 18.897], [7.888, 1.546, 22.697], [6.669, 10.33, 20.944], [7.845, 3.294, 24.655], [2.748, 5.129, 20.571], [3.886, 8.54, 24.276], [9.136, 8.543, 24.281], [7.923, 4.851, 20.593], [6.473, 6.79, 23.179], [9.14, 5.043, 24.282], [2.592, 6.795, 24.646], [3.891, 1.54, 24.279], [6.692, 6.665, 21.142], [0.188, 3.314, 19.507], [6.475, 10.292, 23.178], [0.108, 8.546, 22.891], [3.96, 10.206, 20.659], [6.728, 3.264, 21.148], [8.827, 4.324, 15.909], [4.37, 6.166, 15.961], [9.14, 1.546, 24.282], [5.473, 10.066, 19.177], [0.11, 1.549, 22.892], [2.637, 5.04, 22.694], [1.222, 6.794, 23.175], [1.857, 2.011, 19.028], [1.19, 5.1, 19.272], [0.108, 5.044, 22.889], [7.048, 2.465, 18.864], [5.44, 6.767, 19.669], [1.332, 9.701, 11.793], [2.108, 5.67, 13.486], [5.192, 9.382, 13.67], [1.964, 9.383, 13.481], [1.644, 3.513, 15.475], [6.151, 0.774, 15.267], [8.892, 4.366, 18.775], [9.647, 1.538, 19.136], [2.061, 2.28, 16.946], [6.339, 5.13, 19.207], [6.674, 8.222, 19.223], [9.71, 8.776, 18.995], [0.791, 9.106, 14.655], [3.914, 5.749, 18.769], [10.002, 6.34, 17.412], [3.438, 8.798, 15.906], [9.264, 3.274, 20.974], [7.318, 0.127, 16.598], [5.468, 9.895, 17.074], [7.97, 3.366, 17.294], [0.188, 10.426, 19.128], [4.148, 3.609, 14.003], [0.06, 5.045, 16.248], [4.016, 3.531, 20.388], [1.875, 5.985, 16.472], [2.952, 0.271, 13.863], [4.464, 10.278, 15.329]]}, "structure_after_r2SCAN": {"cell_angstrom": [10.5, 10.5, 30.0], "elements": "O O O O O Si Si Si Si O Si Si O O O O O O O O Si Si O O Si Si O O O O Si O O Si Si O O Si O O Si Si Si Si O Si O O O O O O Si Si O O O Si O O O O O Si O O O O O Si O O Hf O Hf Hf Hf Hf O O O O O O O O O O O Hf O O O O O O O O O O O O O O Hf Hf Hf O O O O O Hf Hf Hf O O O O O Hf Hf Hf Hf Hf Hf O Hf O Hf Hf O O O O O Hf Hf O O Hf O O O O Nb O O O Mo O O O O Nb O O O O O O O O Mo O Nb Nb O Nb O O O Nb", "tags": "01101001111001001110010101100011110000111111101110000111000000000011100122111121112121122122212112121221121221212121121212212222112211112122211211111111111111111111111111111", "positions_angstrom": [[1.5, 6.109, 8.627], [0.192, 1.649, 11.722], [9.365, 9.777, 11.783], [9.453, 1.032, 5.3], [0.218, 7.439, 12.26], [4.208, 8.184, 6.305], [9.647, 2.476, 6.095], [0.406, 6.062, 13.114], [0.092, 8.777, 11.385], [4.122, 9.538, 11.025], [7.171, 4.287, 9.574], [3.072, 6.487, 8.494], [7.533, 4.379, 7.996], [10.203, 4.897, 12.249], [8.498, 3.562, 5.682], [2.8, 2.696, 7.619], [2.103, 1.466, 9.844], [0.698, 3.684, 10.209], [5.363, 7.338, 11.882], [9.347, 2.106, 7.658], [7.524, 4.675, 6.41], [9.968, 4.631, 10.681], [7.769, 8.031, 7.739], [2.658, 2.89, 11.91], [6.704, 9.218, 7.769], [0.189, 6.995, 8.965], [10.032, 6.278, 14.456], [3.265, 4.152, 5.535], [8.193, 6.123, 6.026], [9.105, 8.671, 5.499], [1.427, 2.429, 10.963], [5.33, 2.393, 12.281], [9.188, 0.731, 9.772], [6.511, 1.936, 11.272], [9.963, 10.041, 5.812], [0.976, 9.902, 5.292], [5.645, 8.907, 6.584], [2.952, 1.328, 8.484], [6.21, 0.466, 10.724], [5.629, 4.343, 16.597], [4.999, 6.09, 10.873], [4.496, 8.632, 12.35], [9.296, 0.874, 11.366], [4.093, 3.456, 12.47], [9.81, 6.012, 9.86], [2.338, 2.895, 6.063], [8.005, 1.697, 11.932], [3.767, 6.616, 9.951], [6.32, 5.605, 10.036], [3.351, 7.867, 7.658], [0.69, 3.065, 5.93], [9.98, 10.101, 7.434], [4.397, 5.188, 6.173], [5.069, 10.225, 9.89], [5.829, 9.04, 9.114], [4.467, 4.81, 11.676], [5.934, 4.643, 5.97], [2.359, 10.478, 5.907], [3.961, 5.355, 7.741], [3.424, 9.337, 5.485], [2.252, 0.192, 7.539], [2.692, 1.472, 5.312], [4.458, 0.77, 8.747], [8.807, 7.499, 6.632], [10.143, 7.243, 7.495], [4.354, 6.725, 5.558], [0.287, 8.386, 9.818], [8.514, 4.012, 10.437], [6.381, 2.931, 9.981], [9.003, 0.622, 8.215], [7.481, 0.161, 7.786], [3.074, 8.05, 12.978], [3.329, 5.687, 24.05], [4.479, 3.936, 24.475], [2.275, 9.122, 20.268], [2.884, 4.953, 15.136], [-0.365, 7.556, 19.021], [2.781, 7.594, 16.923], [9.729, 3.946, 24.479], [0.875, 10.805, 20.507], [7.867, 2.338, 16.353], [1.029, 3.973, 20.854], [2.037, 3.943, 24.426], [4.174, 2.116, 18.872], [4.799, 5.687, 22.661], [8.554, 7.375, 20.282], [0.901, 7.54, 20.827], [4.798, 9.189, 22.659], [9.725, 10.944, 24.474], [7.681, 9.323, 20.369], [7.284, 10.943, 24.424], [7.326, 9.193, 22.467], [4.8, 2.19, 22.656], [0.35, 0.887, 17.245], [2.034, 10.94, 24.422], [3.01, 1.307, 16.218], [2.973, 3.892, 17.109], [2.078, 2.195, 22.467], [8.007, 10.035, 16.013], [2.076, 9.194, 22.462], [8.688, 11.051, 20.63], [4.476, 10.939, 24.472], [4.474, 7.437, 24.474], [-0.025, 3.985, 17.128], [4.582, 4.091, 18.391], [0.664, 10.945, 22.949], [2.625, 2.289, 20.347], [7.327, 5.691, 22.469], [9.725, 7.442, 24.475], [1.284, 8.657, 18.532], [7.282, 7.446, 24.425], [6.894, 0.798, 18.354], [5.918, 3.939, 22.949], [7.464, 2.237, 20.289], [0.668, 3.946, 22.951], [3.507, 7.462, 20.777], [3.765, 8.884, 18.63], [7.329, 2.195, 22.468], [6.122, 10.968, 20.74], [7.286, 3.943, 24.426], [2.194, 5.758, 20.358], [3.327, 9.188, 24.047], [8.577, 9.192, 24.052], [7.41, 5.478, 20.322], [5.914, 7.439, 22.95], [8.58, 5.692, 24.053], [2.033, 7.444, 24.418], [3.332, 2.189, 24.05], [6.125, 7.28, 20.915], [-0.3, 3.935, 19.207], [5.915, 10.94, 22.949], [-0.452, 9.194, 22.662], [3.41, 10.816, 20.388], [6.178, 3.936, 20.923], [8.244, 5.077, 15.744], [3.945, 6.491, 15.888], [8.581, 2.194, 24.054], [4.953, 10.69, 18.958], [-0.45, 2.198, 22.663], [2.078, 5.689, 22.465], [0.662, 7.443, 22.946], [1.292, 2.453, 18.883], [0.652, 5.759, 19.037], [-0.452, 5.693, 22.66], [6.572, 3.252, 18.666], [4.929, 7.406, 19.443], [1.367, 9.694, 11.869], [1.896, 5.697, 13.559], [4.978, 9.586, 13.593], [1.952, 9.413, 13.592], [1.396, 3.336, 15.124], [5.846, 1.194, 14.997], [8.475, 5.082, 18.467], [9.131, 2.184, 18.88], [1.606, 2.476, 16.688], [5.871, 5.821, 18.888], [6.181, 8.884, 19.044], [9.217, 9.448, 18.861], [0.624, 9.054, 14.553], [3.408, 6.271, 18.583], [9.537, 7.214, 17.154], [3.097, 9.112, 15.544], [8.733, 3.923, 20.673], [6.942, 0.745, 16.462], [5.163, 10.341, 16.871], [7.367, 4.072, 17.031], [-0.322, 11.1, 18.976], [4.003, 3.777, 14.035], [-0.492, 5.726, 16.227], [3.467, 4.162, 20.183], [1.443, 6.263, 16.293], [2.666, 0.542, 13.84], [4.212, 10.666, 15.12]]}, "run_times": ["melt and quench of 2 cells with the learned potential PET-MAD, 64 runs (173 atoms): 2,499 to 8,274 s each on 4 vCPUs (AMD EPYC, Intel Xeon).", "r²SCAN relaxation, 127 runs (173 atoms): 129 to 1,338 s each on 16 vCPUs (AMD EPYC, Intel Xeon).", "HSE06 single point, 4 runs (173 atoms): 445 to 1,099 s each on 16 vCPUs (AMD EPYC, Intel Xeon)."]}